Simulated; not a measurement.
{"formula": "SrCu2Sn2", "space_group": "C2/m", "property": "relaxed structure and formation energy", "method": {"name": "r²SCAN", "program": "dft", "known_error": "On alloys and other crystals with few anions or none in our tests, it missed measured formation enthalpies by 0.05 eV per atom and volumes by 1.5% on average."}, "notes": ["A learned potential took the relaxation's first steps, and DFT finished it. No distortion of lower symmetry was looked for, except any that an order of spins or orbitals brings, so the crystal may be unstable against one.", "The values with spin–orbit coupling rest on a further run, with no atom moved. All the others leave it out.", "The hull is built from a list of measured and predicted phases of these elements, in the same method. Most of those were relaxed by a learned potential and then loosely by DFT, which in a few left the potential's cell as it was.", "In our tests the cohesive energies of 22 transition metals missed by 0.4 eV per atom on average, and a compound carries its elements' errors in proportion.", "The states at the Fermi level are averaged over about 0.1 eV.", "r²SCAN puts grey tin, the reference for Sn, about 0.1 eV per atom too far below white tin, the metal (against the real difference in Mehl et al., arXiv:2010.07168). So a metal's formation energy can be about 0.1 eV too high for each Sn atom, as our fit to measured intermetallics also finds, with a wide scatter. That changes its energy above the hull only where elemental Sn is a competing phase."], "values": {"formation_energy_eV_per_atom": -0.375, "energy_above_hull_meV_per_atom": 0, "cohesive_energy_eV_per_atom": 3.6, "band_gap_eV": 0.0, "states_at_fermi_level_per_eV_per_atom": 0.37, "unenhanced_sommerfeld_coefficient_mJ_per_K2_per_mol_of_atoms": 0.87, "density_g_per_cm3": 6.72, "volume_Å3_per_atom": 22.34, "magnetic_order": "none", "formation_energy_with_spin_orbit_eV_per_atom": -0.374, "band_gap_with_spin_orbit_eV": 0.0, "states_at_fermi_level_with_spin_orbit_per_eV_per_atom": 0.37, "dimensions_of_bonding": 3, "is_polar": false, "nearest_neighbours_Å": {"Cu–Cu": 2.57, "Cu–Sn": 2.61, "Sr–Cu": 3.2}, "neighbours": {"Sr": "6 Cu (2 at 3.20 and 4 at 3.36 Å) and 8 Sn (4 at 3.50 and 4 at 3.70 Å) [2 more Sn at 3.89 Å]", "Cu": "2 Cu at 2.57 Å, 4 Sn (1 at 2.61, 1 at 2.64 and 2 at 2.66 Å) and 3 Sr (1 at 3.20 and 2 at 3.36 Å)", "Sn": "4 Cu (1 at 2.61, 1 at 2.64 and 2 at 2.66 Å), 3 Sn (1 at 3.15 and 2 at 3.41 Å) and 4 Sr (2 at 3.50 and 2 at 3.70 Å) [1 more Sr at 3.89 Å]"}, "lowest_mixture_of_other_formulas": [{"formula": "SrCuSn2", "space_group": "Cmcm", "share_of_atoms": 0.8, "formation_energy_eV_per_atom": -0.466, "structure_is_from": "the Materials Project"}, {"formula": "Cu", "share_of_atoms": 0.2}], "energy_above_that_mixture_meV_per_atom": -2}, "structure": {"cell": {"a": 11.279, "b": 4.296, "c": 4.848, "beta": 108.04}, "sites": [["Sr", "2a", 0, 0, 0], ["Cu", "4i", 0.2595, 0, 0.862], ["Sn", "4i", 0.3539, 0, 0.4267]], "relaxed_in": "r²SCAN", "before_relaxation": {"source": "a calculated one from the Materials Project", "space_group": "C2/m", "cell": {"a": 11.304, "b": 4.312, "c": 4.822, "beta": 108.11}, "sites": [["Sr", "2a", 0, 0, 0], ["Cu", "4i", 0.2592, 0, 0.8612], ["Sn", "4i", 0.3548, 0, 0.4262]]}}, "notes_on_the_results": {"notes": ["The formation energy is relative to fcc Sr (ferromagnetic in r²SCAN, unlike the real metal; the moments lower it by about 8 meV per atom), fcc Cu and grey Sn.", "Learned potentials relaxed some other structures of this formula and put them higher, and DFT didn't calculate them, so one may still be lower. The nearest are in space groups P4/nmm and I4/mmm, and are estimated to lie about 20 and 35 meV per atom higher.", "The relaxed crystal is itself among the listed phases, one from the Materials Project, and the Materials Project or the COD lists a sample in its space group.", "No lower state came from starting with parallel spins."]}, "run_times": {"relaxation_and_ground_state": ["r²SCAN single point, 5 runs (5 atoms): from 9 s (336 k-points, light settings) to 46 s (336 k-points, spin-polarised, light settings) on 4 vCPUs (AMD EPYC), summing to 2.2 min.", "r²SCAN relaxation (5 atoms, 360 k-points, 6 steps): 43 s on 16 vCPUs (Intel Xeon).", "r²SCAN single point with band energies (5 atoms, 420 k-points, bands at 540 k-points): 19 s on 16 vCPUs (AMD EPYC).", "r²SCAN single point with density of states (5 atoms, 243 k-points, 1,944-point k-mesh for the density of states): 5 s on 16 vCPUs (AMD EPYC).", "r²SCAN+SOC single point with density of states (5 atoms, 243 k-points, 1,944-point k-mesh for the density of states): 2.1 min on 16 vCPUs (AMD EPYC).", "Together these used 61 vCPU-minutes."]}}